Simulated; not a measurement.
{"formula": "Sc4Cu2AuAl", "space_group": "R-3m", "property": "orbital make-up of the electronic states", "method": {"name": "r²SCAN, with Löwdin's projections of the states", "program": "our DFT code", "known_error": "In our tests on 61 crystals, our DFT code and VASP agreed within 0.05 eV on a centre and 1 point on a share nine times in ten, but another choice of orbitals often changes a share by 10 to 60% of itself, and typically moves a centre by 0.1 eV, or by 0.3 for an early metal's d and 0.7 for a metal's p."}, "notes": ["Our DFT code projects the states on free atoms' orbitals, made orthogonal by Löwdin's method, and our own script averages over energy, so counts and shares are approximate.", "A shell's centre is the mean energy of the middle 80% of its filled states, over all its element's atoms, and its marks are the means around their 10% and 90% points. Its count includes its share of the bonds, so a formally empty shell has one too.", "Energies are from the Fermi level, and states are counted down to −12 eV, or −17 for Sc 3d and Al 3p. A shell may have gaps between its marks, so its centre is a mean and needn't be a level. Weight in a distant band can pull a mark far out, and the centre too.", "Densities of states are of both spins, and are converged to about 5%, except beside narrow peaks and in dips. Those at the Fermi level are averaged over about 0.1 eV, so beside a steep edge they take in its tail.", "The rest of the states lies in shells that aren't named, such as most elements' outer s, or in no orbital, as between the atoms. Most metals' empty p shells aren't projected on, so their neighbours' counts and shares take in part of that weight.", "The d shell of Sc is wide enough to take in part of the neighbours' states, so its weight in the filled states and at the Fermi level can be too high.", "These states are calculated without spin–orbit coupling, which would split Au 5d."], "structure": {"cell": {"a": 4.677, "c": 23.181}, "sites": [["Sc", "6c", 0, 0, 0.1224], ["Sc", "6c", 0, 0, 0.374], ["Cu", "6c", 0, 0, 0.2398], ["Au", "3a", 0, 0, 0], ["Al", "3b", 0, 0, 0.5]], "relaxed_in": "r²SCAN", "starting_structure": "a calculated one from the Alexandria database"}, "values": {"filled_shells": {"Sc 3d": {"electrons_per_atom": 1.9, "centre_eV": -1.93, "lower_mark_eV": -5.0, "upper_mark_eV": -0.2}, "Cu 3d": {"electrons_per_atom": 9.7, "centre_eV": -3.18, "lower_mark_eV": -3.5, "upper_mark_eV": -2.7}, "Au 5d": {"electrons_per_atom": 9.5, "centre_eV": -5.53, "lower_mark_eV": -5.8, "upper_mark_eV": -4.9}, "Al 3p": {"electrons_per_atom": 2.9, "centre_eV": -2.27, "lower_mark_eV": -4.6, "upper_mark_eV": -0.7}}, "states_at_the_fermi_level_per_eV_per_atom": 0.62, "mean_states_per_eV_per_atom_in_ranges_from_the_fermi_level": {"−1.5 to 0 eV": 0.63, "−0.3 to 0 eV": 0.7, "0 to 0.3 eV": 0.67, "0 to 1.5 eV": 0.91}, "shares_at_the_fermi_level_percent": {"Sc 3d": 65, "Al 3p": 7, "Cu 3d": 5, "Au 5d": 1, "the rest": 22}, "states_at_the_fermi_level_per_eV_per_atom_of_its_element": {"Sc 3d": 0.8, "Cu 3d": 0.13, "Au 5d": 0.055, "Al 3p": 0.34}}, "ground_state": {"method": "r²SCAN", "program": "our DFT code", "energy_above_hull_meV_per_atom": 43, "magnetic_order": "none"}, "notes_on_the_results": {"notes": ["Within 1.5 eV of the Fermi level the density of states, per eV and atom and averaged over about 0.1 eV, is highest (1.39) at +1.40 eV. Within 1.5 eV of the Fermi level it is lowest (0.44) at −0.55 eV."]}, "run_times": {"this_property": ["Our DFT code, r²SCAN single point with density of states (8 atoms, 9×9×9 k-mesh, 17×17×17 k-mesh for the density of states): 24 s on 16 vCPUs (AMD EPYC)."]}}